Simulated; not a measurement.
{"formula": "NaBaCrCl6", "space_group": "P312", "property": "magnetocrystalline anisotropy and orbital moments", "method": {"name": "r²SCAN with spin–orbit coupling, in the projected form, by second variation", "program": "dft", "known_error": "On insulators with first-row d³ or high-spin d⁵ ions in our tests, it missed the measured anisotropy by up to 0.35 meV per magnetic atom. On eight of those in the DFT code, second variation missed by up to 0.13 meV, which was half of that crystal's measured value, and gave the wrong sign for one with a tiny anisotropy. r²SCAN has no unique form for spins that can tilt. On 60 random magnets with small cells, in the DFT code but with older PAW data and coarser k-meshes, the spin–orbit part in its multicollinear form, which we trust less, differed from the projected form's by a median of 21%, and had the other sign for 6. In the projected form, second variation came within 10% of self-consistent runs for 56 of the 58 of those that had both."}, "notes": ["These values belong to the calculated collinear order, which may well not be the real one, and another order would have others.", "Spin–orbit coupling is added to the collinear state by second variation. In r²SCAN the spin moments within atomic spheres are Cr ±2.71 μB. This calculation leaves out the U, so its moments and gap differ from the ground state's. Without spin–orbit coupling, and on a rough k-mesh, the gap is about 2.8 eV.", "The anisotropy is for 0 K, and includes the dipolar energy. We haven't tested the orbital moments against measurements.", "The remaining notes are on the crystal's structure and ground state.", "In our tests on five chlorides and bromides, the gap in r²SCAN with a U was up to 1.5 eV too narrow.", "r²SCAN+U+rVV10 can choose the wrong magnetic order, or give one to a crystal that really has none."], "caution": "The crystal's structure or ground state is in some doubt; see the notes after the results.", "structure": {"cell": {"a": 6.708, "c": 6.35}, "sites": [["Na", "1a", 0, 0, 0], ["Ba", "1d", "1/3", "2/3", 0.5], ["Cr", "1e", "2/3", "1/3", 0], ["Cl", "6l", 0.3732, 0.0544, 0.7827]], "relaxed_in": "r²SCAN+U+rVV10 (U = 1 eV on Cr)", "starting_structure": "a calculated one from the Alexandria database"}, "values": {"anisotropy_constant_MJ_per_m3": 0.0032, "anisotropy_energy_meV_per_magnetic_atom": 0.005, "easy_axis": "[1 0 −0.02]", "hard_axis": "[0.02 0 1]", "direction_is_clear_of_the_known_error": false, "orbital_moments_μB": {"spins along [1 0 −0.02]": {"Cr": -0.018}, "spins along [120]": {"Cr": -0.018}}}, "ground_state": {"method": "r²SCAN+U+rVV10", "program": "dft", "energy_above_hull_meV_per_atom": 67, "magnetic_order": "antiferromagnetic", "kind_of_order_is_decided_in_this_method": false}, "notes_on_the_results": {"notes": ["In the calculated order, spins are opposed in all of the Cr–Cr pairs at 6.35 Å and in 2/3 at 6.71 Å. The real crystal's pattern can be another.", "The easiest direction comes out as [1 0 −0.02]. Spins along [120] cost 0.0050 meV per magnetic atom more, and along [0.02 0 1], the hardest, 0.0122. The barrier between the first two is K = 0.0032 MJ/m³. K is less than semilocal functionals usually miss by in an insulator, so which direction is easier isn't settled. The order has less symmetry than the crystal, and this is for the domain whose spins are reversed by the shortest step along [110] and kept by that along a.", "In meV per magnetic atom, the energy along [120] less that along [1 0 −0.02] is made of −0.0008 from spin–orbit coupling in second variation and +0.0058 from the dipolar fields between the atoms (without a sample's shape). Half the change in each element's spin–orbit energy is Na +0.0000, Ba −0.0005, Cr +0.0000, Cl −0.0003. That splits what two elements cause together equally between them, and would add up to the first part if second order were exact.", "Orbital moments are means over a site's atoms, projected on orthogonalised (Löwdin) atomic orbitals, in second variation, and positive where parallel to the atom's spin.", "The dipolar part is summed over the spin density of the run without spin–orbit coupling. It leaves out each atom's field on itself, taking an atom to be all the points that lie nearest to it.", "In its projected form, r²SCAN sees the spin density only along the direction that is being tested, so a tilt of the spins away from that direction has no exchange field.", "The finest k-mesh has 192 points, with a smearing of 0.05 eV. The directions are compared by their free energies at that smearing. The PAW data and the cutoff, of 528 eV, are the defaults of the DFT code.", "The remaining notes are on the crystal's structure and ground state.", "The magnetic order is undecided, since the lowest states are too close to rank with confidence.", "The gap depends on the order: in r²SCAN+U+rVV10 and on the same k-points, another state, with a net moment of 3.0 μB per formula unit, has a gap that is 0.13 eV narrower."]}, "run_times": {"this_property": ["r²SCAN single point (18 atoms, 24 k-points, spin-polarised): 21 s on 4 vCPUs (Intel Xeon).", "NumPy and SciPy, dipolar sum over the spin density: 14 s on 4 vCPUs (Intel Xeon).", "r²SCAN single point with force-theorem magnetic anisotropy, continued from the converged state, 2 runs (18 atoms, 24 k-points, spin-polarised): 1.8 min and 4.7 min (192-point k-mesh for the non-self-consistent bands) on 4 vCPUs (Intel Xeon).", "Together these used 28 vCPU-minutes."]}}